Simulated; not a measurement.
{"film": "amorphous Ga–Zn oxide (Ga:Zn = 1:5)", "defect": "one H in an oxygen vacancy", "method": "Plane-wave PAW DFT in VASP 6.6.1, with the potentials In_d, Ga_d_GW, Zn, O and H, at 450 eV, in a periodic amorphous cell of about 72 metal atoms, made self-consistent at the one k-point (¼, ¼, ¼). Each run begins with a rough one in PBEsol, which in a charged cell gives a BRMIX warning, as it starts from neutral atoms. Every run is a single point at a structure that r²SCAN relaxed in our DFT code, in a cell that a learned potential had quenched. A defect's structure is a minimum from a search about one site. It needn't be the lowest there, nor its charge the stable one. The cell has one defect for about 100 O, and a uniform background cancels any charge. Its O are matched to the perfect film's by the least movement, which also names any vacant site, and a distance from the defect is from the nearest of that site and its H. r²SCAN and LAK are meta-GGAs, and HSE06 is a screened hybrid. A shift is a core electron's binding energy, as XPS sees it, less its element's mean in the perfect cell. An initial-state shift has no hole, and is that of the depth of r²SCAN's 1s level, for the metals too. A shift with the hole comes from the cost in total energy of taking an electron from one atom's O 1s, In 3d, Ga 2p or Zn 2p shell and out of the cell, while the valence electrons relax, without spin, and the atoms and the other core electrons are held. That cost less the 1s level's depth is set against its mean over eight O, or two atoms of that metal, drawn at random from the perfect cell, and the difference is added to the initial-state shift. A defect's cell is aligned with the perfect one on the levels of the half of the atoms that lie furthest from the defect. The atoms described are any hydroxyl's O, the nearest metal to any H on metal and, where electrons are trapped, the nearby metal or pair of metals whose spheres gain most s electrons in r²SCAN. Beside an H, those must also match the metals that hold the electrons in our DFT code. If that leaves no O or no metal, the most changed one is added, which is that within 4 Å whose 1s level the defect moves most, up or down. In, Ga and Zn count as bonded to O within 2.65, 2.35 and 2.5 Å, and to H within 2.45, 2.2 and 2.25, and H to O within 1.3.", "film's_making": "The film is modelled by 7 cubic, periodic and stoichiometric cells of 150 atoms, with no surface and no hydrogen of their own. A learned potential cooled each from a melt, at 30 K/ps from 1,900 to 700 K, at no pressure. Most compositions were cooled more slowly, but those like this one then tend to crystallise. 1 more of this film's cells was dropped for beginning to crystallise. r²SCAN relaxed the cells to zero pressure, though a cube keeps a shear stress of about 1 GPa, and aged them: it put a vacancy (neutral, and +2) or a proton at each O, or a hydride beside each metal atom, relaxed, undid that and relaxed again, and kept any form that was over 0.04 eV lower with no O–O or metal–metal bond. A wider search can still find lower ones. A sputtered or ALD film isn't made so, and its structure may differ.", "known_errors": "An initial-state shift can have the wrong sign beside a defect: in our first 450 or so defects, r²SCAN's hole added 0.4 to 1.0 eV at a hydroxyl, and took 0.3 to 1.0 eV from a metal with trapped electrons, 0.2 ± 0.1 from a hydride's metal and 0.1 ± 0.2 from an O beside a vacancy. Beside a charged defect that was alone, with no free carriers, the shifts would be roughly 0.2 eV higher for each positive charge and lower for each negative one, which can be 100% of them, and that isn't added. The few drawn atoms leave the zero of the shifts with a hole unsure by about 0.04 eV, or 8% of a shift of 0.5 eV. In five defects' cells, a cutoff of 600 eV or four k-points moved r²SCAN's shifts by at most 0.01 eV, or 2% of their mean size. Between gases, such shifts were within about 5% of those of PySCF with all electrons, though each metal had only two or three gases. No larger cell was tried, and no second code has repeated a film.", "lab_check": "Against hydroxyls' measured O 1s shifts in eight crystalline hydroxides and oxyhydroxides, r²SCAN's were 14% (0.16 eV) off on average, mostly too small, which passes our bar of 25%. LAK's and HSE06's were 12% off. In amorphous InGaZnO₄, ZnGa₂O₄ and ZnAl₂O₄, seven separations of O 1s from a metal's line, less the same in that metal's own oxide, were 92% (0.23 eV) off in r²SCAN, which misses that bar, though the sources themselves scatter by 0.1 to 0.3 eV. The shifts of metal–metal bonds in GaSe and InSe had the right sign and were 33% too small, but are too few for a test. No shift at a vacancy or a hydride was checked.", "series": "XPS shifts: single H atoms in oxygen vacancies in amorphous Ga–Zn oxide (Ga:Zn = 1:5)", "cell": {"name": "cell 4, site 141", "atoms_with_no_defect": "Ga12 Zn60 O78", "side_Å": 12.46, "film's_density_g/cm³": 5.27}, "charge": "−1", "hydrogen_is": "H on metal", "metals_about_the_vacant_site_in_the_perfect_film": "GaZn2", "atoms_within_4_Å_of_the_defect_or_described_below,_by_their_numbers_in_this_cell,_xyz_in_Å": "the vacant site: 0.20 -1.25 -2.55; H 149: 0.00 0.00 0.00; Zn 67: -0.64 -2.48 -2.33; Ga 3: -0.83 -0.27 -3.29; Zn 60: 1.14 -0.75 -0.99; Zn 56: -0.55 -1.51 0.99; Zn 18: -1.58 1.10 1.22; O 139: 2.32 0.07 -2.38; O 132: -2.36 -0.58 0.85; O 145: 2.65 -0.42 0.39; O 146: 0.54 -2.70 -0.18; O 122: -1.71 0.88 -2.06; O 86: -0.77 -3.46 -4.05; O 87: 0.49 -1.07 2.68; O 100: -1.13 2.71 0.36; O 90: -2.48 -2.28 -1.75; Zn 24: 2.46 1.31 1.09; O 89: -0.05 1.07 -4.48; O 106: 1.02 2.02 2.06; Zn 12: -2.88 -0.47 -1.03; O 140: -1.79 -0.79 -4.90; Zn 68: 1.40 1.64 -3.12; Ga 7: -1.16 2.61 -1.49; O 147: 1.18 -1.34 -5.83; Zn 57: 2.40 -1.29 2.17; Zn 47: 0.65 -3.13 -5.45; Zn 52: 0.36 0.84 3.51; Ga 11: -0.10 -0.06 -6.08; O 95: 0.48 3.04 -2.21; Ga 8: 0.15 3.55 1.44; O 130: -1.71 1.53 3.11; Zn 51: -2.00 -2.69 -5.48; O 78: -1.69 -2.88 2.09", "about_this_form": ["Its H is bonded as at charge +1, and metals nearby trap the two further electrons. Except in Ga-rich films with no In, such forms nearly always lie over their site's form at +1 in HSE06, even with the Fermi level at the conduction edge."], "atoms": [{"line": "O 1s of atom 89", "is": "the most changed O within 4 Å", "neighbours_(and_how_many_O_each_metal_has)": "Ga at 1.95 Å (3 O), Zn at 1.96 Å (4 O), Ga at 1.96 Å (5 O), Zn at 2.07 Å (4 O)", "from_the_defect_Å": 3.03, "in_the_perfect_film": "Ga at 1.88 Å (4 O), Ga at 1.94 Å (4 O), Zn at 1.98 Å (4 O), Zn at 2.18 Å (4 O)", "moved_from_there_Å": 0.09, "initial-state_shift_in_r²SCAN_eV": 0.43, "of_which_the_change_from_the_perfect_film_eV": -0.48, "shift_with_the_hole_eV": {"r²SCAN": 0.4, "LAK": 0.4, "HSE06": 0.41}}, {"line": "Zn 2p of atom 60", "is": "the nearest metal to an H on metal", "neighbours": "O at 2.00, 2.08 and 2.19 Å; H at 1.69 Å; nearest metal Zn at 2.71 Å", "from_the_defect_Å": 1.69, "in_the_perfect_film": "O at 1.86, 1.93, 2.08 and 2.21 Å; nearest metal Zn at 2.71 Å", "moved_from_there_Å": 0.34, "initial-state_shift_in_r²SCAN_eV": 0.62, "of_which_the_change_from_the_perfect_film_eV": 0.17, "shift_with_the_hole_eV": {"r²SCAN": 0.15, "LAK": 0.13, "HSE06": 0.12}}, {"line": "Ga 2p of atom 3", "is": "a metal with a share of the trapped electrons", "neighbours": "O at 1.91, 1.94 and 1.95 Å; nearest metal Zn at 2.42 Å", "from_the_defect_Å": 1.6, "in_the_perfect_film": "O at 1.81, 1.81, 1.85 and 1.94 Å; nearest metal Zn at 2.99 Å", "moved_from_there_Å": 0.24, "s_electrons_gained_in_r²SCAN": 0.12, "initial-state_shift_in_r²SCAN_eV": 0.29, "of_which_the_change_from_the_perfect_film_eV": 0.28, "shift_with_the_hole_eV": {"r²SCAN": -0.29, "LAK": -0.27, "HSE06": -0.35}}, {"line": "Zn 2p of atom 67", "is": "a metal with a share of the trapped electrons", "neighbours": "O at 1.94, 1.98 and 2.46 Å; nearest metal Ga at 2.42 Å", "from_the_defect_Å": 1.51, "in_the_perfect_film": "O at 1.90, 1.92, 1.98 and 2.34 Å; nearest metal Ga at 2.99 Å", "moved_from_there_Å": 0.47, "s_electrons_gained_in_r²SCAN": 0.08, "initial-state_shift_in_r²SCAN_eV": 0.73, "of_which_the_change_from_the_perfect_film_eV": 0.77, "shift_with_the_hole_eV": {"r²SCAN": 0.24, "LAK": 0.2, "HSE06": 0.22}}], "other_atoms_within_4_Å": {"columns": "the atom (and its neighbours), its distance from the defect in Å, its initial-state shift in r²SCAN, and the change in that from the perfect film, in eV", "rows": ["Zn 56 (4 O and 1 H, was 4 O) 1.88 0.04 0.13", "Zn 18 (3 O, was 4 O) 2.28 0.68 0.27", "O 139 (Zn4) 2.51 -0.29 0.17", "O 132 (GaZn3, was Zn3) 2.57 0.06 0.25", "O 145 (Zn4) 2.71 -0.07 -0.41", "O 146 (GaZn3) 2.76 0.00 -0.24", "O 122 (Ga2Zn2) 2.82 0.00 -0.04", "O 86 (Zn4) 2.84 -0.12 0.12", "O 87 (Zn4) 2.93 -0.04 -0.43", "O 100 (Ga2Zn) 2.96 0.17 0.04", "O 90 (GaZn2) 2.98 -0.40 0.07", "Zn 24 (3 O) 2.99 0.52 -0.14", "O 106 (GaZn2, was GaZn3) 3.06 -0.17 -0.35", "Zn 12 (4 O) 3.10 -0.26 0.15", "O 140 (Ga2Zn2, was GaZn2) 3.11 -0.02 0.39", "Zn 68 (4 O) 3.18 0.02 -0.13", "Ga 7 (4 O) 3.22 -0.02 0.02", "O 147 (GaZn2) 3.42 -0.65 -0.43", "Zn 57 (4 O) 3.48 0.00 -0.18", "Zn 47 (4 O) 3.48 -0.38 -0.11", "Zn 52 (5 O, was 4 O) 3.62 -0.07 -0.34", "Ga 11 (5 O, was 4 O) 3.74 -0.11 -0.20", "O 95 (GaZn2) 3.79 -0.08 -0.06", "Ga 8 (4 O) 3.83 -0.16 -0.10", "O 130 (GaZn3) 3.87 0.38 -0.06", "Zn 51 (4 O) 3.94 -0.15 0.16", "O 78 (Ga2Zn2, was Ga2Zn) 3.94 0.20 0.38"]}, "initial-state_shifts_in_r²SCAN_of_the_cell's_77_O": {"mean_change_from_the_perfect_film_of_the_16_within_4_Å_eV": -0.07, "greatest_eV": {"here": 0.59, "at_the_same_sites_in_the_perfect_film": 0.91}, "number_over_+0.8_eV": {"here": 0, "at_the_same_sites_in_the_perfect_film": 1}}, "rough_addition_to_the_shifts_beside_the_defect_if_it_were_alone,_with_no_background_or_free_carriers,_as_a_point_charge_in_the_film's_calculated_static_permittivity_eV": -0.24, "mean_seconds_for_one_hole_on_16_vCPUs,_with_the_last_two_starting_from_r²SCAN's_orbitals": {"the start in PBEsol": 221, "r²SCAN": 263, "LAK": 313, "HSE06": 2211}, "run_times": ["r²SCAN ground state, with core levels and field gradients, in VASP, 2 runs (150 atoms): 439 to 489 s each on 16 vCPUs (AMD EPYC).", "single points with a core hole in r²SCAN, then LAK, then HSE06, in VASP, 4 runs (150 atoms): 2,086 to 3,424 s each on 16 vCPUs (AMD EPYC, Intel Xeon).", "LAK ground state, with core levels and field gradients, in VASP (150 atoms): 557 s on 16 vCPUs (AMD EPYC).", "HSE06 ground state, with core levels and field gradients, in VASP (150 atoms): 2,415 s on 16 vCPUs (Intel Xeon)."]}